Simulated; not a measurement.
{"formula": "Sr2MgPtO6", "space_group": "R-3", "property": "Bader charges", "method": {"name": "r²SCAN, with Bader's analysis of the density", "program": "our DFT code", "known_error": "In our tests on over 100 crystals, our DFT code's and VASP's mean charges of an element differed by 0.01 e in the median, and by about 0.3 e at most, in perchlorates, where our DFT code's match a calculation with all the electrons."}, "notes": ["A Bader charge is not an oxidation state: in a salt it's usually smaller, and in an alloy it also counts how the atoms share the space.", "Our own script averages the atoms' charges, and gives any maximum of the density on a bond between two like atoms of a non-metal or metalloid to those atoms.", "Electrons between the atoms, as in an electride, count as an atom's unless the density has a maximum there.", "The values leave out spin–orbit coupling.", "The remaining notes are on the crystal's structure and ground state.", "Without a U, r²SCAN can turn an insulating oxide or halide with moments into a metal.", "The magnetic orders were compared without spin–orbit coupling, which is strong on Pt, and can change which is lowest.", "r²SCAN can give a metal moments that are too large, or that the real one lacks, and can choose the wrong order."], "caution": "The crystal's structure or ground state is in some doubt; see the notes after the results.", "structure": {"cell": {"a": 5.608, "c": 13.559}, "sites": [["Sr", "6c", 0, 0, 0.25], ["Mg", "3a", 0, 0, 0], ["Pt", "3b", 0, 0, 0.5], ["O", "18f", 0.0088, 0.4626, 0.2485]], "relaxed_in": "r²SCAN", "starting_structure": "a calculated one from the Open Quantum Materials Database"}, "values": {"mean_charges_e": {"Sr": 1.64, "Mg": 1.77, "Pt": 1.97, "O": -1.17}, "mean_basin_volumes_Å3": {"Sr": 15.8, "Mg": 4.4, "Pt": 10.7, "O": 12.7}}, "ground_state": {"method": "r²SCAN", "program": "our DFT code", "energy_above_hull_meV_per_atom": 0, "magnetic_order": "ferromagnetic", "kind_of_order_is_decided_in_this_method": false}, "notes_on_the_results": {"notes": ["The remaining notes are on the crystal's structure and ground state.", "The magnetic order is undecided, since the lowest states are too close to rank with confidence.", "By the formula's charges, its Pt has four 5d electrons, and in an octahedron spin–orbit coupling usually leaves such an ion with no moment (J = 0). So the real crystal may well have no moments on Pt, and no order of them. In our tests K₂OsBr₆ and Ba₂YIrO₆ kept their moments even with the coupling, though both are really non-magnetic (Warzanowski et al., doi:10.1103/PhysRevB.108.125120, 2023; and Hammerath et al., arXiv:1707.06027, 2017)."]}, "run_times": {"this_property": ["Our DFT code, r²SCAN single point with Bader charges (10 atoms, 784 k-points, spin-polarised): 22 s on 16 vCPUs (AMD EPYC)."]}}